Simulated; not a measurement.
{"what": "The passage of one Al atom through monolayer 1T-HfS₂ with one S vacancy in the upper face.", "series": ["Metals through monolayer 1T-HfS₂ with one S vacancy in the upper face (the metal changes)", "Al through openings in monolayer 1T-HfS₂ (the opening changes)", "Al through sheets with one chalcogen vacancy in the upper face (the sheet changes)"], "method": "Plane-wave PAW DFT in our DFT code, with a smooth cutoff about 330 eV, Gaussian smearing of 0.01 eV, a dipole correction and a search for lower electronic states at each minimum and top. Structures, and every value that names no other method, are from r²SCAN+rVV10 on Γ alone, at its own lattice constant. The values of HSE06+rVV10, rev-vdW-DF2, RPBE are single points at those structures, and not their own minima or saddles. HSE06's rVV10 has our DFT code's own fitted damping. RPBE has no dispersion. Each value under energies includes the change that r²SCAN+rVV10 gave on a Γ-centred 3×3 k-mesh. The periodic cell is neutral, with one guest, and the sheet free-standing, with no substrate, metal film or field. Energies are static, with no zero-point or thermal terms, and with collinear spin and no spin–orbit coupling.", "search": "The learned potential PET-MAD-S 1.6 proposed the structures: it dropped the atom on up to ten spots of each face (or of one, where they're alike) and put it at 16 random places in the sheet, all within 2.7 Å of the defect's middle, and relaxed 15 ways through, of which 1 had its minima relaxed in DFT. The minima and tops given here were then relaxed in r²SCAN+rVV10, with every atom free and the cell fixed, the tops by a climbing elastic band. The atom was also dropped into the widest channel in r²SCAN+rVV10 itself. The path is the lowest over all those hops, which may be joined through copies by symmetry. Hops that looked far lower than the highest weren't climbed. No path was tried on which the atom stays behind in place of one of the sheet's, so a lower route may exist. The landings and the path were chosen on the coarser k-mesh. In choosing the deepest minimum, one more within 0.15 eV of the lowest was also compared on the finer one.", "lab_check": "The barriers are unchecked, as we found no measured one for a metal's passage through a known opening. Against related measurements, mostly on supported sheets or bulk crystals, r²SCAN+rVV10 missed two of our marks. Taking a top under the free atom's energy plus 0.3 eV as passable, it gave 4 of 5 reported outcomes (3 of them inferred with DFT's help), but not the only one that was blocked, Au at bilayer silica. For K on graphene it gave a binding 46% (0.46 eV) stronger, and a height just over 7% lower, than those on graphite, against marks of 25% and 7%. It met our marks on 6 bond lengths in graphene's holes (1.2% off on average; 4 are EXAFS fits of N-doped carbon powders) and on adatoms' sites and magnetism (5 of 6 right, but not Co's site).", "known_errors": "The search can miss a lower path or minimum. A second one, with other random starts and twice the effort, moved 5 of 58 random cases' barriers by over 0.1 eV: one down by 0.4 eV (53%), and four up by 8 to 14%. Another learned potential led DFT to a barrier over 0.1 eV lower in 2 of 27 (by 4 to 5%), and to such a deeper minimum in 1 of 28 (by 7% of its binding). Cells about twice as large moved 10 barriers by 0.05 eV on average (1.5% of their mean, but 45% of the smallest), and their binding energies by up to 7%, though the cases that depend most on the k-mesh weren't among them. In 4 cases VASP, on the same structures, differed by up to 0.02 eV in the barrier (at most 8%) and up to 0.13 eV in the binding energy (29% of that one).", "definitions": "A minimum counts if the guest has pulled none of the sheet's atoms from its place and lies within 3.5 Å of the defect's axis, or else only where no other was found. A landing is the lowest such one that an atom dropped from that side relaxed into, which can lie within the sheet, or at which the proposed paths stopped at over 1.9 Å from the middle on that side, if the way from there has the same top. A barrier is the path's top over that landing, so it leaves out the energy to get away again afterwards. The binding energy is the free atom's and the empty sheet's, less that of the deepest minimum that counts, which needn't lie on the path. A height is over the sheet's middle plane, as that lies about the atom. The solid metal is fcc Al.", "empty_sheet": {"cell": "Hf16S31", "unstrained_lattice_constant_A": 3.633, "faces_are_alike": false, "widest_straight_channel_radius_to_the_nuclei_A": 2.03, "cell_moment_muB": {"r²SCAN+rVV10": 0.0, "HSE06+rVV10": 0.0, "rev-vdW-DF2": 0.0, "RPBE": 0.0}, "highest_filled_and_lowest_empty_level_from_the_upper_vacuum_eV": {"r²SCAN+rVV10": [-5.13, -4.97], "HSE06+rVV10": [-5.17, -4.81]}, "about": "This is the lowest form that was found from starts near the plain cut. One whose atoms have hopped to other sites could be lower.", "largest_move_as_the_opening_relaxed_A": 0.41}, "free_atom_moment_muB": {"r²SCAN+rVV10": 1.0, "HSE06+rVV10": 1.0, "rev-vdW-DF2": 1.0, "RPBE": 1.0}, "energies": {"barrier_from_above_eV": {"r²SCAN+rVV10": 2.28, "HSE06+rVV10": 2.34, "rev-vdW-DF2": 2.06, "RPBE": 2.24}, "barrier_from_below_eV": {"r²SCAN+rVV10": 1.67, "HSE06+rVV10": 1.73, "rev-vdW-DF2": 1.79, "RPBE": 1.91}, "binding_energy_eV": {"r²SCAN+rVV10": 2.7, "HSE06+rVV10": 2.71, "rev-vdW-DF2": 2.51, "RPBE": 2.12}, "top_over_the_free_atom_eV": {"r²SCAN+rVV10": -0.42, "HSE06+rVV10": -0.37, "rev-vdW-DF2": -0.44, "RPBE": 0.12}, "deepest_minimum_over_the_solid_metal_eV": {"r²SCAN+rVV10": 1.03}, "top_over_the_solid_metal_eV": {"r²SCAN+rVV10": 3.32}, "deepest_minimum_over_an_adatom_on_the_perfect_sheet_eV": {"r²SCAN+rVV10": -0.35, "HSE06+rVV10": -0.35, "rev-vdW-DF2": -0.03, "RPBE": -0.07}, "top_over_an_adatom_on_the_perfect_sheet_eV": {"r²SCAN+rVV10": 1.93, "HSE06+rVV10": 1.99, "rev-vdW-DF2": 2.03, "RPBE": 2.17}}, "agreement": {"barrier_from_above": "The 4 functionals span 0.28 eV (12% of r²SCAN+rVV10's value), and agree on the sign.", "binding_energy": "The 4 functionals span 0.59 eV (22% of r²SCAN+rVV10's value), and agree on the sign.", "top_over_the_free_atom": "The 4 functionals span 0.56 eV (133% of r²SCAN+rVV10's value), and differ in sign."}, "rates": {"about": "log₁₀ of the passages a second of an atom at the upper landing, by Arrhenius's law with an assumed, and not calculated, attempt frequency of 10¹³ per second. It leaves out getting away on the far side, and the atom's leaving by easier ways.", "at_100_C": {"r²SCAN+rVV10": -17.8, "HSE06+rVV10": -18.6, "rev-vdW-DF2": -14.8, "RPBE": -17.3, "spread_in_decades": 3.8}, "at_400_C": {"r²SCAN+rVV10": -4.1, "HSE06+rVV10": -4.5, "rev-vdW-DF2": -2.4, "RPBE": -3.8, "spread_in_decades": 2.1}}, "landing_from_above": {"height_A": 2.19, "nearest_neighbours_A": {"S": [2.41, 2.41], "Hf": [3.03, 3.03]}, "guest_hirshfeld_moment_muB": 0.47, "guest_bader_charge_e": 0.71, "largest_move_of_a_sheet_atom_A": 0.28, "cell_moment_muB": {"r²SCAN+rVV10": 1.0, "HSE06+rVV10": 1.0, "rev-vdW-DF2": 1.0, "RPBE": 1.0}, "highest_filled_and_lowest_empty_level_from_the_upper_vacuum_eV": {"r²SCAN+rVV10": [-5.01, -4.89], "HSE06+rVV10": [-5.05, -4.76]}}, "landing_from_below": {"height_A": -3.08, "nearest_neighbours_A": {"S": [2.61, 2.63, 2.64]}, "guest_hirshfeld_moment_muB": 0.0, "guest_bader_charge_e": 0.96, "largest_move_of_a_sheet_atom_A": 0.13, "cell_moment_muB": {"r²SCAN+rVV10": 1.0, "HSE06+rVV10": 1.0, "rev-vdW-DF2": 1.0, "RPBE": 1.0}, "highest_filled_and_lowest_empty_level_from_the_upper_vacuum_eV": {"r²SCAN+rVV10": [-5.09, -5.01], "HSE06+rVV10": [-5.12, -4.86]}}, "top_of_the_path": {"height_A": -0.2, "nearest_neighbours_A": {"S": [2.31, 2.32, 2.38], "Hf": [2.57, 2.65, 2.66]}, "guest_hirshfeld_moment_muB": 0.01, "guest_bader_charge_e": 1.22, "largest_move_of_a_sheet_atom_A": 0.57, "cell_moment_muB": {"r²SCAN+rVV10": 1.0, "HSE06+rVV10": 1.0, "rev-vdW-DF2": 1.0, "RPBE": 1.0}, "about_the_moments": "On the finer k-mesh r²SCAN+rVV10 gives the cell 0.78 μB, so these moments, and the splitting of any levels, come partly from the coarser one.", "highest_filled_and_lowest_empty_level_from_the_upper_vacuum_eV": {"r²SCAN+rVV10": [-5.15, -5.06], "HSE06+rVV10": [-5.18, -4.92]}, "energy_of_bending_the_sheet_alone_eV": 1.55}, "path": {"about": "From above to below, in r²SCAN+rVV10, without the finer mesh. Energies count from the landing from above, and the images' include the smearing's entropy.", "steps": [{"minimum_eV": 0.0, "height_A": 2.19, "nearest_neighbours_A": {"S": [2.41, 2.41], "Hf": [3.03, 3.03]}}, {"hop": "climbed", "top_eV": 2.15, "images_height_A": [2.19, 2.21, 2.19, 2.2, 1.98, 0.74, -0.2, -0.98, -1.58], "images_eV": [0.0, 0.17, 0.2, 0.2, 0.3, 1.64, 2.15, 1.68, 1.18], "images_cell_moment_muB": [1.0, 1.0, 1.0, 1.0, 1.0, 1.0, 1.0, 3.0, 3.0]}, {"minimum_eV": 1.18, "height_A": -1.58, "nearest_neighbours_A": {"S": [2.19, 2.19, 2.19], "Hf": [2.8, 2.8, 2.8]}}, {"hop": "climbed", "top_eV": 1.41, "images_height_A": [-1.58, -2.05, -2.45, -2.81, -3.08], "images_eV": [1.18, 1.41, 1.07, 0.77, 0.5], "images_cell_moment_muB": [3.0, 3.0, 1.0, 1.0, 1.0]}, {"minimum_eV": 0.5, "height_A": -3.08, "nearest_neighbours_A": {"S": [2.61, 2.63, 2.64]}}], "crosses_this_far_from_the_axis_A": 0.1}, "structures": {"about": "Cartesian positions in Å, from r²SCAN+rVV10, of the guest and of 24 of the sheet's atoms about its way.", "cell": [[14.533, 0.0, 0.0], [-7.267, 12.586, 0.0], [0.0, 0.0, 17.0]], "empty": ["Hf -2.09 1.21 -0.27", "S -1.76 -1.01 -1.39", "S -1.82 3.06 1.38", "S -3.79 2.19 -1.58", "Hf 0.00 -2.41 -0.27", "S 1.74 -3.10 1.38", "S 0.00 -4.37 -1.58", "Hf 2.09 1.21 -0.27", "S 3.56 0.04 1.38", "S 1.76 -1.01 -1.39", "Hf 0.00 4.20 0.01", "S 1.82 3.06 1.38", "S 0.00 2.03 -1.39", "S -1.83 5.25 -1.41", "Hf 3.64 -2.10 0.01", "S 3.63 -4.21 -1.41", "Hf 5.52 1.04 0.06", "S 5.46 -1.04 -1.41", "Hf 3.67 4.26 0.06", "S 3.79 2.19 -1.58", "S 1.83 5.25 -1.41", "S -3.56 0.04 1.38", "Hf -3.64 -2.10 0.01", "S -1.74 -3.10 1.38"], "landing_from_above": ["Al 1.27 -0.73 2.00", "Hf -2.02 1.17 -0.18", "S -1.81 -0.99 -1.49", "S -1.79 3.05 1.43", "S -3.76 2.17 -1.44", "Hf 0.01 -2.20 -0.33", "S 1.79 -3.01 1.41", "S 0.03 -4.33 -1.49", "Hf 1.91 1.09 -0.33", "S 3.50 -0.05 1.41", "S 1.87 -1.08 -1.64", "Hf 0.00 4.21 0.00", "S 1.78 2.99 1.35", "S -0.05 2.06 -1.49", "S -1.86 5.22 -1.39", "Hf 3.67 -2.12 -0.16", "S 3.64 -4.27 -1.47", "Hf 5.47 1.05 0.06", "S 5.51 -1.01 -1.47", "Hf 3.64 4.21 0.07", "S 3.76 2.14 -1.49", "S 1.84 5.22 -1.42", "S -3.54 0.02 1.43", "Hf -3.65 -2.11 0.00", "S -1.70 -3.04 1.35"], "landing_from_below": ["Al 0.02 -0.01 -3.12", "Hf -2.11 1.21 -0.17", "S -1.71 -0.99 -1.38", "S -1.81 3.09 1.39", "S -3.75 2.17 -1.56", "Hf -0.01 -2.44 -0.15", "S 1.78 -3.11 1.40", "S 0.00 -4.33 -1.55", "Hf 2.11 1.23 -0.14", "S 3.58 0.01 1.40", "S 1.70 -0.98 -1.37", "Hf 0.00 4.26 0.02", "S 1.79 3.10 1.42", "S 0.00 1.97 -1.38", "S -1.82 5.23 -1.45", "Hf 3.70 -2.14 0.02", "S 3.62 -4.20 -1.43", "Hf 5.53 1.05 0.06", "S 5.44 -1.04 -1.43", "Hf 3.68 4.27 0.05", "S 3.75 2.16 -1.54", "S 1.83 5.23 -1.44", "S -3.58 0.02 1.40", "Hf -3.68 -2.13 0.02", "S -1.78 -3.10 1.42"], "top_of_the_path": ["Al 0.10 0.04 -0.22", "Hf -2.24 1.31 -0.28", "S -1.67 -0.97 -1.45", "S -1.87 3.10 1.37", "S -3.89 2.26 -1.63", "Hf 0.00 -2.61 -0.29", "S 1.75 -3.16 1.35", "S 0.01 -4.52 -1.63", "Hf 2.26 1.34 0.26", "S 3.73 -0.07 1.58", "S 1.81 -0.98 -1.38", "Hf 0.00 4.25 0.05", "S 1.80 3.29 1.61", "S 0.08 2.07 -1.35", "S -1.81 5.23 -1.44", "Hf 3.67 -2.13 0.03", "S 3.63 -4.19 -1.44", "Hf 5.49 1.09 0.10", "S 5.43 -1.02 -1.40", "Hf 3.68 4.23 0.09", "S 3.73 2.15 -1.47", "S 1.83 5.22 -1.39", "S -3.59 0.04 1.31", "Hf -3.69 -2.14 -0.04", "S -1.76 -3.13 1.32"]}, "run_times": ["relaxation with r²SCAN+rVV10 in our DFT code (3 atoms): 8 s on 8 vCPUs (AMD EPYC).", "starting structures, relaxed by the learned potential PET-MAD-S 1.6 (47 atoms): 39 s on 4 vCPUs (AMD EPYC).", "r²SCAN+rVV10 relaxations in our DFT code, with searches for lower electronic states, 24 runs (47 to 48 atoms): 51 to 469 s each on 16 vCPUs (AMD EPYC, Intel Xeon).", "a search for resting places and paths, by the learned potential PET-MAD-S 1.6 (48 atoms): 300 s on 8 vCPUs (AMD EPYC).", "r²SCAN+rVV10 climbing elastic band in our DFT code, with a search for lower electronic states at its top, 2 runs (48 atoms): 924 to 1,697 s each on 16 vCPUs (AMD EPYC).", "single points in our DFT code, with searches for lower electronic states, by r²SCAN+rVV10, rev-vdW-DF2, RPBE, 6 runs (1 to 48 atoms): 78 to 794 s each on 16 vCPUs (AMD EPYC, Intel Xeon 6975P-C).", "HSE06+rVV10 single point in our DFT code, started from r²SCAN+rVV10's, with searches for lower electronic states, 5 runs (1 to 48 atoms): 22 to 60 s each on one H200.", "single points in our DFT code, with searches for lower electronic states, by r²SCAN+rVV10 (47 atoms): 66 s on 16 vCPUs (AMD EPYC).", "r²SCAN+rVV10 relaxation of the solid metal in our DFT code (1 atoms): 9 s on 8 vCPUs (AMD EPYC)."]}